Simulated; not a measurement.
{"film": "amorphous SrTiO₃", "guest": "Cu", "charge": "+2", "method": "Plane-wave PAW DFT in our DFT code, at Γ, in fixed periodic cells with one added atom of the guest. Many starts were proposed by a learned potential, and r²SCAN found every structure here, with a cutoff of 330 eV, coarse grids and a held total spin. Energies are single points at those structures, with a free spin and the program's search for lower electronic states, in r²SCAN, r²SCAN+rVV10 and PBEsol at 570 eV, and in HSE06 and DD-PBE0 at 510 eV. (The cutoffs are smooth, and the program's warnings quote their upper ends, 10% higher.) Another method may prefer another site, spin or path than r²SCAN's. DD-PBE0 is PBE0 with 1/ε∞ of exact exchange, here 0.26. A full shell with a wide gap was tested for a magnetic state only in r²SCAN. There is no spin–orbit coupling, and no thermal or zero-point term. A cell's highest filled and lowest empty Kohn–Sham levels are given where they lie at the guest, shifted for its images, which can put them outside the gap.", "cells": "The film is modelled by 6 periodic cells, with no surface, which were chosen from 8 for a low energy and a wide gap. First the learned potential PET-MAD-S 1.6 quenched them from the melt at a median rate of about 60 K/ps, with springs to keep hot anions from pairing. r²SCAN, in an earlier build of our DFT code, then aged each by keeping whichever of over 100 local disturbances lowered it, and r²SCAN+rVV10 relaxed it to zero stress. This record uses 2 of them.", "check_against_measurements": "This film and charge haven't been checked. In the method's main check, which it missed, singly charged ions' barriers in SiO₂ and As₂Se₃ were about a quarter too low. Six looser comparisons were from 56% too low to 31% too high, and four disputed or doubtful measurements were missed by factors of 2 to 9.", "known_errors": "Cells' barriers scatter by a median 21% of their mean. A missed chain leaves a barrier too high, and a missed site too low. Searched twice as hard from another seed, 11 barriers under 2.8 eV moved by a mean of 7% (37% at worst). Higher ones are usually too high: 11 moved by a mean of 12% (39% at worst), mostly downwards. The RPA, at r²SCAN's structures, differed from 113 full shells' barriers by a mean of 4%, and VASP's r²SCAN from 14 barriers by 1%. In cells four times as large, 9 barriers at charge +1 moved by a mean of 1.4%, and 3 other saddles weren't found again. Real films have rarer and deeper traps, and other defects, than a few small cells do.", "film_alone": {"atoms_in_a_cell": {"O": 63, "Sr": 21, "Ti": 21}, "density_g_per_cm3": 4.22, "r²SCAN_permittivity_at_Γ_as_a_median_of_three_cells": {"static": 15.32, "optical": 3.8}, "gap_at_Γ_eV": {"r²SCAN": 3.57, "r²SCAN+rVV10": 3.56, "PBEsol": 3.17, "HSE06": 4.8, "DD-PBE0": 5.67}}, "definitions": "A cell's barrier is the highest top on the lowest chain of hops found that takes the guest from its lowest site to a site at least 10 Å away, and counts from the lowest site. The search, in r²SCAN, pulled the guest from the low sites in many directions, ran elastic bands between some of them, converged the saddles that mattered, and relaxed to both sides of each. The other methods were run only at the first site and r²SCAN's one or two highest tops, so they can miss their own highest. It's that atom's own barrier, with no field and no other defect. The charge is the whole cell's, and the barrier has no correction for its images. The film's strain energy is that of its atoms as they stand, with the guest taken away, over the untouched film. Its lasting change compares the last site with the first, each emptied and relaxed. Two of the film's atoms count as bonded up to 0.33 Å over their covalent radii's sum, unless both are Si, Ge, B or P and they share two or more N, O or C neighbours. A bond is listed as broken or made only if their distance also changes by over 0.5 Å, and a metal's contacts with metals, Si or Ge aren't listed.", "this_charge's_mean_energy_over_the_stablest_at_mid-gap_eV": {"r²SCAN": 0.32, "HSE06": 0.16}, "mean_barrier_eV": {"r²SCAN": 2.11, "r²SCAN+rVV10": 2.12, "PBEsol": 1.76, "HSE06": 2.21, "DD-PBE0": 2.22}, "methods_spread_percent_of_r²SCAN's": 22, "methods_agree_on_the_cells'_order": true, "rates": {"about": "log₁₀ of the rate a second of such a move, from each method's mean barrier, with an assumed prefactor of 10¹³ a second, no field, and the film and the charge unchanged. An error of 0.2 eV is 1.5 powers of ten at 400 °C.", "100 °C": {"r²SCAN": -15.5, "r²SCAN+rVV10": -15.6, "PBEsol": -10.8, "HSE06": -16.8, "DD-PBE0": -17.0, "r²SCAN's_slowest_and_fastest_cells": [-17.2, -13.9]}, "400 °C": {"r²SCAN": -2.8, "r²SCAN+rVV10": -2.9, "PBEsol": -0.2, "HSE06": -3.5, "DD-PBE0": -3.6, "r²SCAN's_slowest_and_fastest_cells": [-3.7, -1.9]}}, "by_cell": {"cell 1": {"search": "8 paths that a learned potential proposed, 172 pulls and 15 bands met 145 sites and 40 converged saddles, in 10,167 force calls, of which the last 4,119 gained little or nothing.", "barrier_eV": {"r²SCAN": 2.24, "r²SCAN+rVV10": 2.25, "PBEsol": 1.76, "HSE06": 2.28, "DD-PBE0": 2.29}, "r²SCAN": {"lowest_site": {"film's_bonds_changed": {"broken": {"Sr–O": 10}, "made": {"Sr–O": 7}}, "neighbours_Å": "O 1.95, O 1.97, O 1.97, O 1.99", "guest's_Bader_charge_e": 1.13, "cell's_moment_μB": 1.0, "guest's_Hirshfeld_moment_μB": 0.62, "highest_filled_level": {"over_the_film's_valence_edge_eV": 0.5, "share_on_the_guest": 0.34}, "lowest_empty_level": {"over_the_film's_valence_edge_eV": 2.32, "share_on_the_guest": 0.58}, "film's_strain_energy_eV": 4.17, "atoms_within_3.6_Å_of_the_guest_xyz": "O 1.77 -0.72 0.38; O -1.71 0.58 -0.78; O 0.04 -0.89 -1.76; O -0.10 0.78 1.83; Ti -1.48 0.18 -2.62; Ti 1.93 -2.46 -0.28; Ti -0.80 -0.41 3.05; O 0.39 -3.21 0.28; O -1.70 -1.70 2.21; Sr -1.68 -2.65 -0.97; Ti 1.52 -0.38 -3.05"}, "highest_top": {"distance_from_the_lowest_site_Å": 5.4, "film's_bonds_changed_since_then": {"broken": {"Sr–O": 10}, "made": {"Sr–O": 12}}, "neighbours_Å": "O 1.80, O 1.84, O 1.90, Sr 2.74, Sr 2.90", "guest's_Bader_charge_e": 1.0, "cell's_moment_μB": 1.0, "guest's_Hirshfeld_moment_μB": 0.55, "lowest_empty_level": {"over_the_film's_valence_edge_eV": 0.43, "share_on_the_guest": 0.53}, "film's_strain_energy_eV": 2.99, "atoms_within_3.6_Å_of_the_guest_xyz": "O -1.23 -1.32 -0.05; O 0.21 1.82 0.17; O 1.75 -0.50 0.57; Ti 1.98 1.32 0.68; O -1.07 0.63 -2.41; Sr -2.49 1.11 -0.28; Sr 0.48 -2.03 -2.02; Sr -0.20 -2.41 1.82; O 1.16 1.45 2.54; O 2.55 1.84 -0.98; O -1.54 1.49 2.78; Sr 0.46 2.85 -2.06; O 2.70 -0.52 -2.31"}, "hops": [{"top_eV": 2.0, "top_is": "the highest point of a pull or a band, as no saddle converged", "neighbours_at_the_top_Å": "O 1.84, O 1.92, O 1.95, O 2.21", "next_site_eV": 0.2, "neighbours_there_Å": "O 1.91, O 1.96, O 1.97, O 2.04", "guest_moves_Å": 0.2, "film's_largest_move_Å": 1.3}, {"top_eV": 1.76, "neighbours_at_the_top_Å": "O 1.86, O 1.93, O 2.19, O 2.35", "next_site_eV": 0.72, "neighbours_there_Å": "O 1.86, O 1.89, O 1.98, O 2.18, Sr 2.80", "guest_moves_Å": 2.5, "film's_largest_move_Å": 2.0, "lesser_sites_passed": 3}, {"top_eV": 1.37, "neighbours_at_the_top_Å": "O 1.83, O 1.86, O 2.00, Sr 2.89", "next_site_eV": 1.15, "neighbours_there_Å": "O 1.83, O 1.91, O 1.95, Sr 2.72", "guest_moves_Å": 1.8, "film's_largest_move_Å": 0.8}, {"top_eV": 2.24, "neighbours_at_the_top_Å": "O 1.80, O 1.84, O 1.90, Sr 2.74, Sr 2.90", "next_site_eV": 1.15, "neighbours_there_Å": "O 1.91, O 1.94, O 1.96, O 2.03, Sr 2.72, Sr 3.13", "guest_moves_Å": 3.8, "film's_largest_move_Å": 1.3, "lesser_sites_passed": 2}, {"top_eV": 1.91, "neighbours_at_the_top_Å": "O 1.94, O 1.94, O 1.95, O 2.02, Sr 2.88", "next_site_eV": 0.59, "neighbours_there_Å": "O 1.86, O 1.91, O 1.96, O 1.97", "guest_moves_Å": 3.9, "film's_largest_move_Å": 1.1, "lesser_sites_passed": 4}, {"top_eV": 1.14, "neighbours_at_the_top_Å": "O 1.93, O 1.94, O 1.95, O 2.05, O 2.33, Sr 2.68", "next_site_eV": 0.98, "neighbours_there_Å": "O 1.91, O 1.94, O 1.96, O 2.01, Sr 2.76, Sr 3.18", "guest_moves_Å": 2.3, "film's_largest_move_Å": 0.7, "lesser_sites_passed": 1}], "film's_bonds_changed_at_the_end": {"broken": {"Sr–O": 12, "Ti–O": 1}, "made": {"Sr–O": 13, "Ti–O": 1}}, "lasting_change_in_the_film_eV": 0.0}}, "cell 2": {"search": "3 paths that a learned potential proposed, 167 pulls and 9 bands met 98 sites and 20 converged saddles, in 7,138 force calls, of which the last 3,727 gained little or nothing.", "barrier_eV": {"r²SCAN": 1.99, "r²SCAN+rVV10": 1.99, "PBEsol": 1.75, "HSE06": 2.14, "DD-PBE0": 2.16}, "r²SCAN": {"lowest_site": {"film's_bonds_changed": "none", "neighbours_Å": "O 1.91, O 1.93, O 2.04, O 2.07, O 2.30", "guest's_Bader_charge_e": 1.14, "cell's_moment_μB": 1.0, "guest's_Hirshfeld_moment_μB": 0.62, "highest_filled_level": {"over_the_film's_valence_edge_eV": -0.11, "share_on_the_guest": 0.48}, "lowest_empty_level": {"over_the_film's_valence_edge_eV": 1.66, "share_on_the_guest": 0.59}, "film's_strain_energy_eV": 2.34, "atoms_within_3.6_Å_of_the_guest_xyz": "O 0.53 -1.44 -1.14; O -1.18 -1.12 1.04; O -0.46 1.22 1.57; O 0.68 1.19 -1.55; O 1.69 -0.57 1.46; Ti 0.23 -0.81 2.57; Ti 1.12 -0.40 -2.53; Ti -2.28 0.42 1.71; O -2.87 1.29 0.13; Sr -0.34 3.15 0.07"}, "highest_top": {"distance_from_the_lowest_site_Å": 3.8, "film's_bonds_changed_since_then": {"broken": {"Sr–O": 1, "Ti–O": 1}, "made": {"Sr–O": 1}}, "neighbours_Å": "O 1.75, O 1.80, Sr 2.71, Sr 2.82", "guest's_Bader_charge_e": 0.91, "cell's_moment_μB": 1.0, "guest's_Hirshfeld_moment_μB": 0.44, "highest_filled_level": {"over_the_film's_valence_edge_eV": -0.35, "share_on_the_guest": 0.34}, "lowest_empty_level": {"over_the_film's_valence_edge_eV": 0.59, "share_on_the_guest": 0.43}, "film's_strain_energy_eV": 3.59, "atoms_within_3.6_Å_of_the_guest_xyz": "O 1.16 0.98 0.89; O -1.55 -0.80 -0.45; O -0.46 0.59 -2.56; Sr -1.55 2.06 -0.85; Sr 2.29 -1.30 1.01; O -1.29 2.05 1.59; O 0.21 -1.99 2.20; Ti -1.57 -0.84 -2.46; O 2.36 -1.15 -1.59; Ti 0.58 2.82 1.71; O -0.33 -2.20 -2.69"}, "hops": [{"top_eV": 1.41, "neighbours_at_the_top_Å": "O 1.78, O 1.81, Sr 3.44", "next_site_eV": 0.92, "neighbours_there_Å": "O 1.81, O 1.86, O 1.89, Sr 2.81, Sr 3.48", "guest_moves_Å": 2.0, "film's_largest_move_Å": 0.5}, {"top_eV": 1.99, "neighbours_at_the_top_Å": "O 1.75, O 1.80, Sr 2.71, Sr 2.82", "next_site_eV": 0.39, "neighbours_there_Å": "O 1.94, O 1.97, O 2.00, O 2.01, O 2.57", "guest_moves_Å": 3.7, "film's_largest_move_Å": 0.7, "lesser_sites_passed": 1}, {"top_eV": 0.72, "neighbours_at_the_top_Å": "O 1.90, O 1.97, O 2.06, O 2.09, O 2.50", "next_site_eV": 0.41, "neighbours_there_Å": "O 1.86, O 1.92, O 1.97, O 2.09", "guest_moves_Å": 1.3, "film's_largest_move_Å": 0.9}, {"top_eV": 1.17, "neighbours_at_the_top_Å": "O 1.96, O 1.97, O 1.98, O 2.07, O 2.38", "next_site_eV": 0.88, "neighbours_there_Å": "O 1.86, O 1.95, O 1.96, O 1.98", "guest_moves_Å": 1.6, "film's_largest_move_Å": 1.0}, {"top_eV": 1.42, "neighbours_at_the_top_Å": "O 1.79, O 1.84, O 1.89", "next_site_eV": 1.09, "neighbours_there_Å": "O 1.88, O 1.92, O 1.93, O 1.95", "guest_moves_Å": 0.6, "film's_largest_move_Å": 1.2}, {"top_eV": 1.9, "neighbours_at_the_top_Å": "O 1.91, O 1.98, O 2.01, O 2.08, O 2.48, Sr 2.84, Sr 2.95, Sr 2.96", "next_site_eV": 0.86, "neighbours_there_Å": "O 1.85, O 1.85, O 2.07, O 2.21, O 2.41", "guest_moves_Å": 3.6, "film's_largest_move_Å": 0.8, "lesser_sites_passed": 1}], "film's_bonds_changed_at_the_end": {"broken": {"Sr–O": 3}, "made": {"Sr–O": 3}}, "lasting_change_in_the_film_eV": 0.0}}}, "run_times": ["further relaxations at one charge, in r²SCAN at the searches' cutoff, in our DFT code, 2 runs (106 atoms): 2,396 to 2,485 s each on 16 vCPUs (AMD EPYC, Intel Xeon).", "a stretch of the search for hops, in r²SCAN at the searches' cutoff, in our DFT code, 4 runs (106 atoms): 1,827 to 7,780 s each on 16 vCPUs (AMD EPYC, Intel Xeon).", "searches for saddles and their ends with a learned potential, and not DFT, 4 runs (106 atoms): 315 to 510 s each on one shared H100.", "saddles from proposed paths, in r²SCAN at the searches' cutoff, in our DFT code, 2 runs (106 atoms): 2,796 to 8,684 s each on 16 vCPUs (AMD EPYC 9755, Intel Xeon).", "a stretch of the search for hops, in r²SCAN at the searches' cutoff, in our DFT code, 2 runs (106 atoms): 775 to 1,198 s each on one H100.", "bands that could complete a lower chain, in r²SCAN at the searches' cutoff, in our DFT code, 2 runs (106 atoms): 59 to 91 s each on one H100.", "single points in r²SCAN, with the search for lower states, in our DFT code, 6 runs (105 to 106 atoms): 124 to 1,541 s each on 8 vCPUs (AMD EPYC, Intel Xeon).", "single points in r²SCAN, then r²SCAN+rVV10, then PBEsol, with the search for lower states, in our DFT code, 5 runs (106 atoms): 172 to 1,008 s each on 8 vCPUs (AMD EPYC, Intel Xeon).", "single points in HSE06, then DD-PBE0, with the search for lower states, in our DFT code, 4 runs (106 atoms): 27 to 48 s each on one H100.", "relaxations of the film with the guest taken out, in r²SCAN at the searches' cutoff, in our DFT code, 2 runs (105 atoms): 244 to 524 s each on 4 vCPUs (AMD EPYC).", "single points in HSE06, then DD-PBE0, with the search for lower states, in our DFT code (106 atoms): 923 s on 16 vCPUs (Intel Xeon)."]}